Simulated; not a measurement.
{"title": "A matched pair for the selective deposition of Mo: MoOCl₄, with no inhibitor, on oxidised Co and on SiO₂", "precursor": "MoOCl₄ [tetrachlorooxomolybdenum]", "co-reactant": "H₂ [hydrogen]", "series": ["Selective deposition: MoOCl₄ [tetrachlorooxomolybdenum], with no inhibitor, on two surfaces. The first is each member in turn, and the second is amorphous SiO₂ with 4.1 OH per nm²", "Selective deposition: each precursor, with no inhibitor, on two surfaces. The first is wurtzite CoO(0001) with 5.7 bridging OH per nm² (a model of cobalt's native oxide), and the second is amorphous SiO₂ with 4.1 OH per nm²"], "method": "Plane-wave PAW DFT, on periodic slabs. Learned potentials quenched any glass and proposed the poses and paths, and r²SCAN+rVV10 refined the lowest, so it gives the structures, bond lengths and charges. The other functionals' energies are single points on those structures, with hybrids only where the slab has a gap. A lower pose or path may exist, and only a few sorts of first reaction were searched.", "known_errors": "Such calculations failed our test of whether they predict a measured selectivity. A kinetic rule, which we fixed beforehand, turned their energies into a call of growth on one surface, on the other, or with no selectivity. It was right for 22 of 50 published cases (44%), where always saying “no selectivity” is right for 25. Of the 25 selective cases it got 6 and had 3 backwards, and it called 9 of the other 25 selective. Where all the functionals agreed it was right for 19 of 38. On 24 further cases it got 11, as does that same guess. This tests the slabs, the energies and that rule together, and says nothing of any one energy's accuracy. The simpler comparisons of rates that are given here weren't tested themselves, and neither they nor the methods' agreement should be read as a forecast of whether or where a film grows. Each surface is one small, ideal patch, which is taken to stay as it is. A rate is that of the most reactive site that was found, however scarce, so a face with few such sites can seem as reactive as one with many. Steps, grain boundaries, dirt, later reactions, the precursor's decomposition in the gas and the growth of nuclei are left out, so a ratio of first steps' rates isn't a film's selectivity. This method's transition states missed our check against measurements: r²SCAN+rVV10 put 18 of 19, mostly of small molecules on silicon and metals, lower against the gas than experiments do, and was off by 0.38 eV on average (76% of their mean size, or 3.7 decades in a rate at 250 °C), and rev-vdW-DF2 by 0.30 eV (59%). A second check judged r²SCAN+rVV10's mean errors by pass marks that we fixed beforehand. Its measurements are mostly of small molecules, and its desorptions mostly of weakly bound ones, near 200 K. The 55 free-energy barriers to desorption from metals were 22% off, mostly too high, which passes, but is no better than guessing one value for all (rev-vdW-DF2 was 30% off, mostly too low, and misses). Without Au and Ag r²SCAN+rVV10's error is 32%, which would miss. The 31 on bare oxides and graphite were 18% off, which passes (rev-vdW-DF2 was 29% off, and misses). The 20 prefactors of desorption were 1.5 decades off, mostly too high, which only just passes, but is no better than guessing one value for all. The 16 free-energy barriers to a first reaction on metals were 26% off, mostly too low, which misses (rev-vdW-DF2 was 26% off, mostly too low, and misses). The 14 free-energy barriers to a layer's decomposition on metals were 51% off, mostly too high, which misses, and is no better than guessing one value for all (rev-vdW-DF2 was 50% off, and misses). The worst was four times too high, in a perfect layer that left its fragments no free site, and 3 more layers gave no value. The 10 chances that a precursor reacts at a collision were 4.2 decades off, too high in 8, which misses, and is no better than guessing one value for all (rev-vdW-DF2 was 4.0 decades off, too high in 8, and misses). About half of those references are our estimates from the dose that saturates a face, whereas the calculation is for its best site. The 12 chances that H₂ or CH₄ reacts at a collision with a metal were 1.6 decades off, too high in 12, which passes (rev-vdW-DF2 was 1.0 decades off, too high in 10, and passes). The 43 full layers' densities were 27% off, which misses. On metals the outcome was right for 42 of 43 molecules that react on heating, and 18 of 27 that leave whole, which misses. Another 5 of its slowest cases hadn't ended. No rate was checked for a precursor of Mo, Ru or Hf, on a native oxide, or for any precursor on a layer. On the cobalt oxide, rev-vdW-DF2 and optB88-vdW nearly close the slab's gap (to 0.1 and 0.2 eV, against 0.9 in r²SCAN+rVV10 and 2.6 in HSE06-D3(BJ)), so their values there deserve less trust. For two layers' loss by heat they put the products 0.4 to 1.1 eV (18 to 36%) below r²SCAN+rVV10's, where HSE06-D3(BJ) put them 0.3 eV above. The SiO₂ slab isn't in its lowest form. The values here count from the slab as it was prepared, unless they say otherwise.", "definitions": "Energies are electronic ones, in eV, with no zero-point term. A binding energy, a top and a reaction energy count from the surface and the molecule apart, and are negative where they lie lower. A reaction's top is its highest saddle, or what stands in for one, and its products may lie higher still. Its barrier is that top above the whole molecule's bound state, as it's given. No barrier was searched between that state and the gas or a path's start, so the desorption barrier is taken as the binding's size. A reaction's values are those of the site where its path was followed, and its product may lie lower at another. A table of the fastest reaction's rates takes each method's own fastest at each temperature. A star marks what is bound to the surface, and ·H a molecule or ligand that has taken up a hydrogen.", "rates": {"about": "Rates are by transition-state theory, from each named method's energies on r²SCAN+rVV10's structures, with a value for each temperature. The spread is the range of the methods' logarithms. rev-vdW-DF2 and optB88-vdW are close kin, so their agreement shows little. Gases are ideal, with their translation, rigid rotation, symmetry number and spin. Calculated vibrations are r²SCAN+rVV10's harmonic ones, of the whole molecule and of the surface's light atoms that it engages. A small imaginary one counts as real, and any under 50 cm⁻¹ is raised to that. Estimated vibrations come from a rule of ours, which turns a gas's rigid motions into soft vibrations and is fitted to calculated ones, so their prefactors are only typical ones. On 919 calculated states, most of them outside that fit, it misses the free energy's thermal part by 12% on average (about 13-fold in a rate at 280 °C), and by far more with bulky ligands, so it's shifted to match a like calculated state where there is one. Where H₂ meets a precursor's fragment, the estimate for a top or an added product is instead the median of the like calculated ones, which misses those by 7% on average. Every site is taken to cover 0.2 nm², to match the calculated one, to ignore its neighbours and to trap each molecule that strikes it while it's empty. Desorption follows from that by detailed balance. “At once” marks a constant over kT/h, about 10¹³ s⁻¹, where this theory fails and no spread is given. A reaction's rate is how fast an unreacted site is converted for good, if that were its only reaction. A product can fall back until its by-product leaves, or until a further step uses it up, which is assumed to take a second. Only the time that a site spends unreacted is counted, so a rate can exceed that step's. The rate includes the wait for a molecule, so it can't exceed the collisions, and methods that all reach that limit may still differ on the barrier. Tunnelling, other conformers and a weakly bound molecule's free gliding are left out, so the spread isn't the whole error. These are single steps on an ideal face, and not rates of growth.", "celsius": [250, 400, 550], "pressures_Pa": {"precursor": 10, "co-reactant": 100}}, "surfaces": {"oxidised Co": {"is": "wurtzite CoO(0001) with 5.7 bridging OH per nm² (a model of cobalt's native oxide)", "note": "A real native oxide is disordered, has the metal beneath it, and is closer to Co(OH)₂ and rock-salt CoO, whose Co has six bonds. Wurtzite stands in for those because a rock-salt slab had several orbital states within about 0.1 eV, between which repeated runs differed. No Hubbard U is applied to Co.", "slab's_band_edges_from_the_vacuum_eV": {"r²SCAN+rVV10": {"highest_filled": -4.19, "lowest_empty": -3.25}, "HSE06-D3(BJ)": {"highest_filled": -5.26, "lowest_empty": -2.65}}}, "SiO₂": {"is": "amorphous SiO₂ with 4.1 OH per nm²", "note": "This is one patch of 1.5 nm² of one glass, whose sites differ from each other and from other patches'. It has strained small rings, and hollows about 5 Å deep.", "slab's_band_edges_from_the_vacuum_eV": {"r²SCAN+rVV10": {"highest_filled": -8.15, "lowest_empty": -1.93}, "HSE06-D3(BJ)": {"highest_filled": -9.09, "lowest_empty": -1.75}}}}, "precursor_on_the_clean_surfaces": {"oxidised Co": {"cell": "1.40 nm², 120 atoms before the gas, 1×1 k-points and 540 eV", "doubts": ["Some of these results are doubtful; see the notes after them."], "whole_molecule": {"held_by": "1 bond between its Mo and the face's O, 2 bonds between its Cl and the face's Co and 1 hydrogen bond between its O and the face's H", "shortest_distances_Å": {"its Mo to the face's O": 1.76, "its Cl to the face's Co": 2.25, "its O to the face's H": 1.99}, "its_most_stretched_bond": "Mo–Cl, by 25%", "bader_charge_of_the_bound_molecule_e": -0.64, "binding_energy_eV": {"r²SCAN+rVV10": -3.5, "rev-vdW-DF2": -3.2, "optB88-vdW": -3.38, "HSE06-D3(BJ)": -3.6, "spread": "0.40 eV (11%)"}, "vibrations": "calculated", "desorption": {"log10_prefactor_per_second_at_400_C": 17.0, "log10_rate_constant_per_second": {"r²SCAN+rVV10": [-15.6, -8.3, -3.7], "rev-vdW-DF2": [-12.7, -6.0, -1.8], "optB88-vdW": [-14.4, -7.4, -3.0], "HSE06-D3(BJ)": [-16.6, -9.1, -4.3], "spread": [3.9, 3.1, 2.5]}}}, "fastest_reaction_by_r²SCAN+rVV10_at_400_C": {"equation": "O–H* + MoOCl₄ → O–MoOCl₃* + HCl", "doubts": ["Some of these results are doubtful; see the notes after them."], "sort": "exchange of its Cl with the face's O–H", "lengths_at_its_top_Å": {"O–H, parting": 2.19, "H–Cl, forming": 1.3, "Mo–O, forming": 1.84}, "barrier_eV": {"r²SCAN+rVV10": 0.86, "rev-vdW-DF2": 1.25, "optB88-vdW": 1.17, "HSE06-D3(BJ)": 1.79, "spread": "0.93 eV (108%)"}, "top_eV": {"r²SCAN+rVV10": -2.64, "rev-vdW-DF2": -1.95, "optB88-vdW": -2.21, "HSE06-D3(BJ)": -1.82, "spread": "0.82 eV (31%)"}, "reaction_energy_with_the_by_product_in_the_gas_eV": {"r²SCAN+rVV10": -2.09, "rev-vdW-DF2": -1.57, "optB88-vdW": -1.75, "HSE06-D3(BJ)": -1.32, "spread": "0.77 eV (37%)"}, "the_same_with_the_product_settled_to_a_lower_form_which_the_rates_do_not_use_eV": {"r²SCAN+rVV10": -2.26, "rev-vdW-DF2": -1.77, "optB88-vdW": -1.97, "HSE06-D3(BJ)": -1.62, "spread": "0.64 eV (28%)"}, "desorption_barrier_of_the_by_product_eV": {"r²SCAN+rVV10": 0.59, "rev-vdW-DF2": 0.43, "optB88-vdW": 0.51, "HSE06-D3(BJ)": 0.56, "spread": "0.16 eV (27%)"}, "vibrations": "calculated and estimated", "log10_prefactor_per_second_at_400_C": 13.0, "notes_on_the_results": {"doubts": ["The total spin changes on its way, and that crossing wasn't calculated.", "One of its bonds parts where no saddle was located, so its saddle is that of another stage."]}}, "log10_rate_of_the_fastest_reaction_per_site_per_second": {"r²SCAN+rVV10": [4.1, 4.1, 4.1], "rev-vdW-DF2": [0.9, 3.6, 4.0], "optB88-vdW": [1.5, 3.8, 4.1], "HSE06-D3(BJ)": [-0.2, -0.1, 2.0], "spread": [4.3, 4.2, 2.1]}, "other_reactions": [{"equation": "MoOCl₄ → MoOCl₃* + Cl* (one of its paths)", "doubts": ["Some of these results are doubtful; see the notes after them."], "r²SCAN+rVV10": {"top_eV": -3.29, "reaction_energy_eV": -3.79}, "notes_on_the_results": {"doubts": ["At 400 °C its product mostly falls back.", "The total spin changes on its way, and that crossing wasn't calculated."]}}, {"equation": "MoOCl₄ → MoOCl₃* + Cl* (one of its paths)", "doubts": ["Some of these results are doubtful; see the notes after them."], "r²SCAN+rVV10": {"top_eV": -3.13, "reaction_energy_eV": -4.03}, "notes_on_the_results": {"doubts": ["The total spin changes on its way, and that crossing wasn't calculated.", "Its reaction energy is that of a lower form of the product, to which no way was calculated."]}}], "notes_on_the_results": {"doubts": ["The face has rearranged under the bound molecule, in that 5 of its Co–O and 1 of its O–H bonds parted. The binding includes that, and no barrier to it was searched for.", "The bound molecule has a bond far longer than in the gas (Mo–Cl, by 25%), so it's only loosely called whole."]}}, "SiO₂": {"cell": "1.45 nm², 101 atoms before the gas, 1×1 k-points and 540 eV", "whole_molecule": {"held_by": "1 bond between its Mo and the face's O and 1 hydrogen bond between its Cl and the face's H", "shortest_distances_Å": {"its Mo to the face's O": 2.42, "its Cl to the face's H": 2.36}, "its_most_stretched_bond": "Mo–Cl, by 4%", "bader_charge_of_the_bound_molecule_e": -0.02, "binding_energy_eV": {"r²SCAN+rVV10": -0.96, "rev-vdW-DF2": -0.78, "optB88-vdW": -0.95, "HSE06-D3(BJ)": -0.97, "ωB97M-V": -0.99, "spread": "0.21 eV (22%)"}, "vibrations": "calculated", "desorption": {"log10_prefactor_per_second_at_400_C": 17.2, "log10_rate_constant_per_second": {"r²SCAN+rVV10": [9.2, 11.0, 12.1], "rev-vdW-DF2": [10.9, 12.3, 13.2], "optB88-vdW": [9.3, 11.0, 12.1], "HSE06-D3(BJ)": [9.0, 10.9, 12.0], "ωB97M-V": [8.9, 10.7, 11.9], "spread": [2.0, 1.6, 1.3]}}}, "fastest_reaction_by_r²SCAN+rVV10_at_400_C": {"equation": "O–H* + MoOCl₄ → O–MoOCl₃* + HCl", "doubts": ["Some of these results are doubtful; see the notes after them."], "sort": "exchange of its Cl with the face's O–H", "lengths_at_its_top_Å": {"O–Mo, forming": 3.18}, "barrier_eV": {"r²SCAN+rVV10": 0.66, "rev-vdW-DF2": 0.58, "optB88-vdW": 0.61, "HSE06-D3(BJ)": 0.63, "ωB97M-V": 0.68, "spread": "0.10 eV (15%)"}, "top_eV": {"r²SCAN+rVV10": -0.3, "rev-vdW-DF2": -0.2, "optB88-vdW": -0.33, "HSE06-D3(BJ)": -0.34, "ωB97M-V": -0.31, "spread": "0.14 eV (47%)"}, "reaction_energy_with_the_by_product_in_the_gas_eV": {"r²SCAN+rVV10": 0.03, "rev-vdW-DF2": 0.08, "optB88-vdW": -0.03, "HSE06-D3(BJ)": -0.04, "ωB97M-V": -0.06, "spread": "0.14 eV"}, "the_same_with_the_product_settled_to_a_lower_form_which_the_rates_do_not_use_eV": {"r²SCAN+rVV10": -0.5, "rev-vdW-DF2": -0.35, "optB88-vdW": -0.5, "HSE06-D3(BJ)": -0.54, "ωB97M-V": -0.63, "spread": "0.28 eV (56%)"}, "desorption_barrier_of_the_by_product_eV": {"r²SCAN+rVV10": 0.5, "rev-vdW-DF2": 0.4, "optB88-vdW": 0.44, "HSE06-D3(BJ)": 0.42, "ωB97M-V": 0.36, "spread": "0.14 eV (28%)"}, "vibrations": "calculated", "log10_prefactor_per_second_at_400_C": 13.0, "notes_on_the_results": {"doubts": ["Its top is that of an earlier step, on the one way that DFT traced back from its path's start, and another way might be lower."]}}, "log10_rate_of_the_fastest_reaction_per_site_per_second": {"r²SCAN+rVV10": [1.4, 1.0, 0.8], "rev-vdW-DF2": [0.5, 0.3, 0.2], "optB88-vdW": [1.8, 1.3, 1.0], "HSE06-D3(BJ)": [1.9, 1.4, 1.1], "ωB97M-V": [1.6, 1.1, 0.9], "spread": [1.4, 1.1, 0.9]}, "other_reactions": [{"equation": "O–H* + MoOCl₄ → O–MoCl₄(OH)*", "doubts": ["Some of these results are doubtful; see the notes after them."], "r²SCAN+rVV10": {"top_eV": -0.11, "reaction_energy_eV": -0.13}, "notes_on_the_results": {"doubts": ["At 400 °C its product mostly falls back.", "Its product is only a shoulder just past the saddle, and no settled form of it was found."]}}]}}, "co_reactant_on_the_clean_surface": {"oxidised Co": {"cell": "1.40 nm², 120 atoms before the gas, 1×1 k-points and 540 eV", "whole_molecule": {"held_by": "no bond or hydrogen bond, going by distances", "shortest_distances_Å": {"its H to the face's Co": 2.86}, "bader_charge_of_the_bound_molecule_e": -0.01, "binding_energy_eV": {"r²SCAN+rVV10": -0.11, "rev-vdW-DF2": -0.05, "optB88-vdW": -0.08, "HSE06-D3(BJ)": -0.12, "spread": "0.07 eV (64%)"}, "vibrations": "calculated", "desorption": {"log10_rate_constant_per_second": {"r²SCAN+rVV10": [12.9, 12.9, 12.9], "rev-vdW-DF2": ["at once", "at once", 13.2], "optB88-vdW": ["at once", 13.1, 13.0], "HSE06-D3(BJ)": [12.8, 12.8, 12.8], "spread": [null, null, 0.4]}}}, "fastest_reaction_by_r²SCAN+rVV10_at_400_C": {"equation": "OH* + H₂ → H* + H₂O (one of its paths)", "doubts": ["Some of these results are doubtful; see the notes after them."], "sort": "condensation of its H–H with the face's O–H group", "lengths_at_its_top_Å": {"H–H, parting": 0.81, "H–O, forming": 1.74, "Co–H, forming": 1.81}, "barrier_eV": {"r²SCAN+rVV10": 0.41, "rev-vdW-DF2": 0.33, "optB88-vdW": 0.36, "HSE06-D3(BJ)": 0.44, "spread": "0.11 eV (27%)"}, "top_eV": {"r²SCAN+rVV10": 0.3, "rev-vdW-DF2": 0.28, "optB88-vdW": 0.28, "HSE06-D3(BJ)": 0.32, "spread": "0.04 eV (13%)"}, "reaction_energy_with_the_by_product_in_the_gas_eV": {"r²SCAN+rVV10": 0.99, "rev-vdW-DF2": 0.51, "optB88-vdW": 0.64, "HSE06-D3(BJ)": 0.97, "spread": "0.48 eV (48%)"}, "desorption_barrier_of_the_by_product_eV": {"r²SCAN+rVV10": 1.15, "rev-vdW-DF2": 0.73, "optB88-vdW": 0.81, "HSE06-D3(BJ)": 1.19, "spread": "0.46 eV (40%)"}, "vibrations": "calculated and estimated", "notes_on_the_results": {"doubts": ["Its top has no imaginary vibration among the atoms that were moved, so it's very flat, or needs more of the face to move."]}}, "log10_rate_of_the_fastest_reaction_per_site_per_second": {"r²SCAN+rVV10": [-0.5, 0.8], "rev-vdW-DF2": [0.9, 1.8, 2.4], "optB88-vdW": [0.5, 1.6, 2.3], "HSE06-D3(BJ)": [-2.5, -0.4, 0.9]}, "other_reactions": [{"equation": "H₂ → H* + H*", "r²SCAN+rVV10": {"top_eV": 0.29, "reaction_energy_eV": -0.16}, "notes_on_the_results": {"doubts": ["At 400 °C its product mostly falls back."]}}, {"equation": "OH* + H₂ → H* + H₂O (one of its paths)", "doubts": ["Some of these results are doubtful; see the notes after them."], "r²SCAN+rVV10": {"top_eV": 0.2, "reaction_energy_with_the_by_product_in_the_gas_eV": 1.33, "the_same_with_the_product_settled_to_a_lower_form_which_the_rates_do_not_use_eV": 0.99}, "notes_on_the_results": {"doubts": ["Its rate has the by-product leave before the product takes its settled form. If the two go together, the reaction may last more readily than its rate says, by up to 3.2 decades in r²SCAN+rVV10 at 250 °C."]}}]}}, "co_reactant_on_what_the_precursor_leaves_at_250_C": {"SiO₂": {"the_fragment": "It's the product of O–H* + MoOCl₄ → O–MoOCl₃* + HCl. The fragment is taken as given. By r²SCAN+rVV10 at 250 °C and 10 Pa it forms at 10^1.4 s⁻¹ for each site. That first reaction has doubts of its own. An atom that is called the face's may be the fragment's.", "cell": "1.45 nm², 105 atoms before the gas, 1×1 k-points and 540 eV", "whole_molecule": {"held_by": "no bond or hydrogen bond, going by distances", "shortest_distances_Å": {"its H to the face's Cl": 3.47}, "bader_charge_of_the_bound_molecule_e": 0.0, "binding_energy_eV": {"r²SCAN+rVV10": -0.02, "rev-vdW-DF2": -0.02, "optB88-vdW": -0.03, "HSE06-D3(BJ)": -0.04, "ωB97M-V": -0.03, "spread": "0.02 eV"}, "vibrations": "calculated", "desorption": {"log10_prefactor_per_second_at_400_C": 11.1, "log10_rate_constant_per_second": {"r²SCAN+rVV10": [12.0, 11.8, 11.6], "rev-vdW-DF2": [11.9, 11.8, 11.6], "optB88-vdW": [11.9, 11.7, 11.6], "HSE06-D3(BJ)": [11.8, 11.7, 11.5], "ωB97M-V": [11.9, 11.7, 11.6], "spread": [0.2, 0.1, 0.1]}}}, "fastest_reaction_by_r²SCAN+rVV10_at_400_C": {"equation": "MoOCl₃* + H₂ → MoHOCl₂* + HCl", "sort": "transfer of its hydrogen to the fragment's Cl", "lengths_at_its_top_Å": {"H–H, parting": 0.79, "H–Cl, forming": 2.05, "Mo–H, forming": 2.06}, "barrier_eV": {"r²SCAN+rVV10": 1.24, "rev-vdW-DF2": 1.26, "optB88-vdW": 1.28, "HSE06-D3(BJ)": 1.26, "ωB97M-V": 1.21, "spread": "0.07 eV (6%)"}, "top_eV": {"r²SCAN+rVV10": 1.21, "rev-vdW-DF2": 1.24, "optB88-vdW": 1.25, "HSE06-D3(BJ)": 1.22, "ωB97M-V": 1.18, "spread": "0.07 eV (6%)"}, "reaction_energy_with_the_by_product_in_the_gas_eV": {"r²SCAN+rVV10": 1.04, "rev-vdW-DF2": 1.02, "optB88-vdW": 1.09, "HSE06-D3(BJ)": 0.84, "ωB97M-V": 0.74, "spread": "0.35 eV (34%)"}, "desorption_barrier_of_the_by_product_eV": {"r²SCAN+rVV10": 0.39, "rev-vdW-DF2": 0.35, "optB88-vdW": 0.45, "HSE06-D3(BJ)": 0.42, "ωB97M-V": 0.39, "spread": "0.10 eV (26%)"}, "vibrations": "calculated", "log10_prefactor_per_second_at_400_C": 8.9}, "log10_rate_of_the_fastest_reaction_per_site_per_second": {"r²SCAN+rVV10": [-8.8, -6.0, -4.2], "rev-vdW-DF2": [-9.0, -6.2, -4.3], "optB88-vdW": [-9.1, -6.2, -4.4], "HSE06-D3(BJ)": [-8.8, -6.0, -4.2], "ωB97M-V": [-8.5, -5.8, -4.0], "spread": [0.6, 0.4, 0.4]}, "other_reactions": [{"equation": "MoOCl₃* + H₂ → MoHCl₃(OH)*", "r²SCAN+rVV10": {"top_eV": 2.19, "reaction_energy_eV": 1.09}, "notes_on_the_results": {"doubts": ["At 400 °C its product mostly falls back."]}}]}}, "comparison": {"about": "These are calculated steps on ideal slabs, and no forecast of whether or where a film grows, even where the methods agree. A rule that we built on such steps called 22 of 50 published cases of selective deposition rightly (44%), where always saying “no selectivity” gets 25. What follows comes from the same states as the rates above. The precursor's uptake is how often an empty site gains it for at least a second. Where the bound molecule stays that long, every collision is assumed to count, less any that a calculated saddle before that state turns back. Otherwise it's the collisions times the chance of its likeliest reaction that leaves its central atom there. It has a range where a product can fall back or carry that atom off, or where the whole molecule, if it ignored its neighbours, would fill most sites but leaves within a second, as the further step that uses that state up takes a second or no time. Where r²SCAN+rVV10 has a by-product leave within that second, its calculated exit is the further step, and gives no range.", "log10_of_the_precursor's_uptake_on_oxidised Co_over_that_on_SiO₂": {"r²SCAN+rVV10": [3.1, 3.3], "rev-vdW-DF2": [3.6, 3.8, 3.8], "optB88-vdW": [2.4, 2.8, 3.0], "HSE06-D3(BJ)": [2.3, 3.0]}, "at_400_C": "By r²SCAN+rVV10, on oxidised Co the precursor binds by 3.5 eV and stays, and is assumed to be taken up at every collision, which is an upper limit, as any barrier on its way in is left out. On oxidised Co its bound state already has a bond far longer than in the gas, and so is partly reacted. On oxidised Co the face has to rearrange to reach its bound state. On SiO₂ the precursor is taken up by reacting (O–H* + MoOCl₄ → O–MoOCl₃* + HCl), at about 10^1 s⁻¹. On SiO₂ that reaction may have an easier way than the one that is given, so the rate may be too low. Its calculated uptake is at least tenfold faster on oxidised Co by all 4 methods. It's over 1 s⁻¹ on both by all 4 methods."}, "run_times": {"about": "Measured hours of all the calculations that this pair draws on, most of which other records share. A card is a GPU.", "programs": ["dft", "dft", "PET-MAD-S 1.6.0", "PET-OMat-S 1.0.0", "simple-dftd3 1.7"], "r²SCAN+rVV10": {"core_hours": 1173.82, "card_hours": 1.16}, "rev-vdW-DF2": {"core_hours": 87.81}, "optB88-vdW": {"core_hours": 67.5}, "HSE06-D3(BJ)": {"core_hours": 597.98, "card_hours": 0.24}, "ωB97M-V": {"core_hours": 15.48, "card_hours": 0.13}, "searches, and other runs": {"core_hours": 253.66, "card_hours": 0.24}}}